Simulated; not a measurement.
{"formula": "AgAu12In6", "space_group": "P-1", "property": "Mössbauer parameters", "of": {"nucleus": "197Au"}, "method": {"name": "r²SCAN", "program": "dft", "known_error": "Those of linear gold(I) were 11 to 38% too small, and those of square-planar gold(III) up to 1.9 mm/s off, most of all where the measured one is near zero."}, "notes": ["Spin–orbit coupling is left out, which can move the gradients at and beside Au and In. In our tests it moved some heavy elements' by next to nothing, and Bi's in Bi₂Se₃ by over half.", "The remaining notes are on the crystal's structure and ground state.", "The crystal's structure is within 0.1 Å of space group R-3."], "values": {"sites": {"Au1": {"isomer_shift_mm_per_s": null, "quadrupole_splitting_mm_per_s": 1.55, "Vzz_1e21_V_per_m2": 13.9, "asymmetry": 0.58, "Vzz_axis": "at 74° to its shortest bond (to In)"}, "Au2": {"isomer_shift_mm_per_s": null, "quadrupole_splitting_mm_per_s": -1.19, "Vzz_1e21_V_per_m2": -10.6, "asymmetry": 0.59, "Vzz_axis": "at 76° to its shortest bond (to In)"}, "Au3": {"isomer_shift_mm_per_s": null, "quadrupole_splitting_mm_per_s": 1.61, "Vzz_1e21_V_per_m2": 14.6, "asymmetry": 0.5, "Vzz_axis": "at 88° to its shortest bond (to Au)"}, "Au4": {"isomer_shift_mm_per_s": null, "quadrupole_splitting_mm_per_s": -1.2, "Vzz_1e21_V_per_m2": -10.6, "asymmetry": 0.65, "Vzz_axis": "at 78° to its shortest bond (to In)"}, "Au5": {"isomer_shift_mm_per_s": null, "quadrupole_splitting_mm_per_s": 1.57, "Vzz_1e21_V_per_m2": 14.0, "asymmetry": 0.58, "Vzz_axis": "at 88° to its shortest bond (to Au)"}, "Au6": {"isomer_shift_mm_per_s": null, "quadrupole_splitting_mm_per_s": -1.18, "Vzz_1e21_V_per_m2": -10.6, "asymmetry": 0.59, "Vzz_axis": "at 78° to its shortest bond (to In)"}}}, "structure": {"cell": {"a": 7.66, "b": 7.609, "c": 7.622, "alpha": 106.11, "beta": 105.62, "gamma": 106.26}, "sites": [["Ag", "1a", 0, 0, 0], ["Au", "2i", 0.0763, 0.7157, 0.156], ["Au", "2i", 0.1403, 0.4133, 0.2793], ["Au", "2i", 0.1564, 0.0759, 0.7158], ["Au", "2i", 0.2805, 0.1405, 0.414], ["Au", "2i", 0.2836, 0.8424, 0.9224], ["Au", "2i", 0.4135, 0.2781, 0.1403], ["In", "2i", 0.1663, 0.4356, 0.6548], ["In", "2i", 0.3448, 0.8325, 0.5624], ["In", "2i", 0.4366, 0.6546, 0.1653]], "relaxed_in": "r²SCAN", "starting_structure": "a calculated one from the Alexandria database"}, "ground_state": {"method": "r²SCAN", "program": "dft", "energy_above_hull_meV_per_atom": 45, "magnetic_order": "none"}, "notes_on_the_results": {"notes": ["The parameters are for atoms at rest. Velocities are for the γ ray of 77.3 keV. The splitting has the sign of eQVzz, for the ground level's tabulated quadrupole moment Q of +547 mb (Stone, IAEA, INDC(NDS)-0833, 2021). A site's number counts its element's sites in the structure's order.", "At Au1 the isomer shift comes out as +1.33 mm/s.", "At Au2 the isomer shift comes out as +1.44 mm/s.", "At Au3 the isomer shift comes out as +1.34 mm/s.", "At Au4 the isomer shift comes out as +1.43 mm/s.", "At Au5 the isomer shift comes out as +1.36 mm/s.", "At Au6 the isomer shift comes out as +1.44 mm/s.", "By Löwdin's projections in the DFT code, Au1's d orbitals hold 9.72 electrons, and dxy + dx²−y² − (dxz + dyz)/2 − dz² is −0.02, with z along the axis of Vzz; Au3's d orbitals hold 9.72 electrons, and dxy + dx²−y² − (dxz + dyz)/2 − dz² is −0.02, with z along the axis of Vzz; Au5's d orbitals hold 9.72 electrons, and dxy + dx²−y² − (dxz + dyz)/2 − dz² is −0.02, with z along the axis of Vzz. These counts move charge from anions to cations, so they compare only between sites with like neighbours, and to about 0.03 electron. A positive imbalance makes Vzz more positive, but uneven p orbitals, which aren't counted, often outweigh it.", "The isomer shift is against a source in Pt, from the density at the nucleus by a straight line that is fitted to the measured shifts of 12 sites. It misses those by nearly a fifth of their range, so the shift isn't given as a value."]}, "run_times": {"this_property": ["r²SCAN single point with electric field gradients (19 atoms, 560 k-points): 3.5 min on 16 vCPUs (Intel Xeon).", "r²SCAN single point with electric field gradients on a coarser k-mesh as a check (19 atoms, 294 k-points): 54 s on 16 vCPUs (Intel Xeon).", "r²SCAN single point (19 atoms, 294 k-points): 44 s on 16 vCPUs (AMD EPYC).", "Together these used 83 vCPU-minutes."]}}